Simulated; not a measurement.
{"formula": "Ag3CuCl4", "space_group": "I-42m", "property": "relaxed structure and formation energy", "method": {"name": "r²SCAN+rVV10", "program": "dft"}, "notes": ["A learned potential took the relaxation's first steps, and DFT finished it. No distortion of lower symmetry was looked for, except any that an order of spins or orbitals brings, so the crystal may be unstable against one.", "The hull is built from a list of measured and predicted phases of these elements, in the same method. Most of those were relaxed by a learned potential and then loosely by DFT, which in a few left the potential's cell as it was.", "In our tests the cohesive energies of 22 transition metals missed by 0.4 eV per atom on average, and a compound carries its elements' errors in proportion.", "A label such as Ag1 counts that element's sites, in the structure's order.", "The formation energy is relative to fcc Ag, fcc Cu and Cl₂ molecules.", "r²SCAN binds monovalent Cu in halides too weakly against divalent Cu and the metal, by 0.3 to 0.5 eV for each Cu atom in our tests against measurement. So it makes the real CuCl, CuBr and CuI unstable, and halides with less Cu too stable.", "r²SCAN+rVV10 puts Cu's and Ag's filled d levels too high, so such a compound's gap is typically 1 to 2 eV too narrow, and can close."], "caution": "Some of these results are doubtful; see the notes after them.", "structure": {"cell": {"a": 6.698, "c": 7.388}, "sites": [["Ag", "2a", 0, 0, 0], ["Ag", "4d", 0, 0.5, 0.25], ["Cu", "2b", 0, 0, 0.5], ["Cl", "8i", 0.2326, 0.2326, 0.3921]], "relaxed_in": "r²SCAN+rVV10", "before_relaxation": {"source": "a calculated one from the Alexandria database", "space_group": "I-42m", "cell": {"a": 5.904, "c": 11.763}, "sites": [["Ag", "2a", 0, 0, 0], ["Ag", "4d", 0, 0.5, 0.25], ["Cu", "2b", 0, 0, 0.5], ["Cl", "8i", 0.2289, 0.2289, 0.3848]]}}, "values": {"formation_energy_eV_per_atom": -0.6, "energy_above_hull_meV_per_atom": 64, "cohesive_energy_eV_per_atom": 2.96, "band_gap_eV": 0.6, "gap_is_direct": false, "least_direct_gap_eV": 0.79, "density_g_per_cm3": 5.3, "volume_Å3_per_atom": 20.71, "magnetic_order": "none", "dimensions_of_bonding": 3, "is_polar": false, "nearest_neighbours_Å": {"Cu–Cl": 2.34, "Ag–Cl": 2.6}, "neighbours": {"Ag1": "4 Cl at 2.66 Å [AgCl₄, with angles of 95 and 145°]", "Ag2": "4 Cl at 2.60 Å [AgCl₄, with angles of 99 and 132°]", "Cu": "4 Cl at 2.34 Å [CuCl₄, with angles of 97 and 140°]", "Cl": "1 Cu at 2.34 Å and 3 Ag (2 at 2.60 and 1 at 2.66 Å)"}, "shortest_distances_of_other_pairs_Å": {"Ag–Ag": 3.69, "Ag–Cu": 3.69}, "lowest_mixture_of_other_formulas": [{"formula": "AgCl", "space_group": "Fm-3m", "share_of_atoms": 0.75, "formation_energy_eV_per_atom": -0.673, "structure_is_from": "the Materials Project"}, {"formula": "Cu3Cl4", "space_group": "I-42m", "share_of_atoms": 0.219, "formation_energy_eV_per_atom": -0.725, "structure_is_from": "OQMD"}, {"formula": "Cu", "share_of_atoms": 0.031}], "energy_above_that_mixture_meV_per_atom": 64}, "notes_on_the_results": {"notes": ["With a gap as narrow as this crystal's, r²SCAN+rVV10 can put the wrong valley lowest, as it does in Ge.", "The crystal's relaxation moved far from the starting structure.", "Through its 4 Cl, each Ag shares corners with 8 Ag (Ag–Cl–Ag 93 to 132°) and 4 Cu. Through its 4 Cl, Cu shares corners with 12 Ag.", "Another structure of this formula, one from Alexandria in space group Pmn2_1, lies 5 meV per atom below the crystal. That structure has a formation energy of −0.605 eV per atom and 22.5 Å³ per atom, and is listed with 16 atoms in its primitive cell. On its own mesh of k-points, that structure's gap is 0.8 eV in r²SCAN+rVV10 (a full calculation, which looks between those k-points, may find it up to 1 eV narrower, or closed).", "No lower state came from starting with parallel or opposed spins.", "The band gap is indirect, from the zone-boundary point k = (0, 0, 1) to Γ. The least direct gap lies at Γ. Here k is in the reciprocal axes of the conventional cell."], "on_the_method": {"known_error": "On compounds with a large volume per atom in our tests, it missed measured formation enthalpies by 0.06 eV per atom and volumes by 1.7% on average. Its competing phases and elements may have used any of our builds. Put on one zero, their energies agreed within 0.13 meV per atom in nine of ten, but about one magnetic run in fifty ended in another state."}}, "run_times": {"relaxation_and_ground_state": ["The learned potential PET-MAD, first guess at the structure, which DFT may not use (8 atoms): 10 s on 4 vCPUs (AMD EPYC).", "r²SCAN+rVV10 single point, 4 runs (8 atoms): from 10 s (4×4×4 k-mesh, light settings) to 15 s (4×4×4 k-mesh, spin-polarised, light settings) on 4 vCPUs (Intel Xeon), summing to 55 s.", "r²SCAN+rVV10 relaxation, 2 runs (8 atoms, 5×5×5 k-mesh): 11 s (2 steps) and 39 s (15 steps) on 4 vCPUs (Intel Xeon).", "r²SCAN+rVV10 single point with band energies, 3 runs (8 atoms, 5×5×5 k-mesh): from 9 s (bands at 6 k-points) to 38 s (bands at 94 k-points) on 4 vCPUs (Intel Xeon), summing to 60 s.", "Together these used 12 vCPU-minutes."]}}